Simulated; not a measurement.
{"formula": "La3Ru2In3", "space_group": "C2/m", "property": "orbital make-up of the electronic states", "method": {"name": "r²SCAN, with Löwdin's projections of the states", "program": "our DFT code", "known_error": "In our tests on 61 crystals, our DFT code and VASP agreed within 0.05 eV on a centre and 1 point on a share nine times in ten, but another choice of orbitals often changes a share by 10 to 60% of itself, and typically moves a centre by 0.1 eV, or by 0.3 for an early metal's d and 0.7 for a metal's p."}, "notes": ["Our DFT code projects the states on free atoms' orbitals, made orthogonal by Löwdin's method, and our own script averages over energy, so counts and shares are approximate.", "A shell's centre is the mean energy of the middle 80% of its filled states, over all its element's atoms, and its marks are the means around their 10% and 90% points. Its count includes its share of the bonds, so a formally empty shell has one too.", "Energies are from the Fermi level, and states are counted down to −12 eV, or −17 for La 5d, In 5s and In 5p. A shell may have gaps between its marks, so its centre is a mean and needn't be a level. Weight in a distant band can pull a mark far out, and the centre too.", "Densities of states are of both spins, and are converged to about 5%, except beside narrow peaks and in dips. Those at the Fermi level are averaged over about 0.1 eV, so beside a steep edge they take in its tail.", "The rest of the states lies in shells that aren't named, such as most elements' outer s, or in no orbital, as between the atoms. Most metals' empty p shells aren't projected on, so their neighbours' counts and shares take in part of that weight.", "The d shell of La is wide enough to take in part of the neighbours' states, so its weight in the filled states and at the Fermi level can be too high.", "The f shell of La is empty in the free atom, so its count is mixed in from other states, and its weight in the filled states and at the Fermi level depends much on the projection.", "These states are calculated without spin–orbit coupling, which would split In 5p."], "values": {"filled_shells": {"La 5d": {"electrons_per_atom": 2.2, "centre_eV": -2.06, "lower_mark_eV": -5.1, "upper_mark_eV": -0.5}, "La 4f": {"electrons_per_atom": 0.2, "centre_eV": -1.32, "lower_mark_eV": -2.8, "upper_mark_eV": -0.3}, "Ru 4d": {"electrons_per_atom": 7.4, "centre_eV": -1.97, "lower_mark_eV": -3.2, "upper_mark_eV": -0.7}, "In 5s": {"electrons_per_atom": 1.2, "centre_eV": -5.53, "lower_mark_eV": -6.7, "upper_mark_eV": -2.6}, "In 5p": {"electrons_per_atom": 2.0, "centre_eV": -1.91, "lower_mark_eV": -4.8, "upper_mark_eV": -0.4}}, "states_at_the_fermi_level_per_eV_per_atom": 0.5, "mean_states_per_eV_per_atom_in_ranges_from_the_fermi_level": {"−1.5 to 0 eV": 0.9, "−0.3 to 0 eV": 0.51, "0 to 0.3 eV": 0.52, "0 to 1.5 eV": 0.6}, "shares_at_the_fermi_level_percent": {"Ru 4d": 31, "La 5d": 26, "In 5p": 26, "La 4f": 5, "In 5s": 4, "the rest": 8}, "states_at_the_fermi_level_per_eV_per_atom_of_its_element": {"La 5d": 0.35, "La 4f": 0.072, "Ru 4d": 0.62, "In 5s": 0.05, "In 5p": 0.34}}, "structure": {"cell": {"a": 16.627, "b": 4.94, "c": 5.072, "beta": 97.3}, "sites": [["La", "2a", 0, 0, 0], ["La", "4i", 0.1682, 0, 0.5644], ["Ru", "4i", 0.2074, 0, 0.0909], ["In", "2d", 0, 0.5, 0.5], ["In", "4i", 0.3641, 0, 0.9547]], "relaxed_in": "r²SCAN", "starting_structure": "a calculated one, made by putting other elements into a structure from the Materials Project or the Crystallography Open Database and relaxing it with the learned potential PET-OMat"}, "ground_state": {"method": "r²SCAN", "program": "our DFT code", "energy_above_hull_meV_per_atom": 0, "magnetic_order": "none"}, "notes_on_the_results": {"notes": ["Within 1.5 eV of the Fermi level the density of states, per eV and atom and averaged over about 0.1 eV, is highest (1.18) at the lower end of that range. Within 1.5 eV of the Fermi level it is lowest (0.45) at +0.90 eV."]}, "run_times": {"this_property": ["Our DFT code, r²SCAN single point with density of states (8 atoms, 448 k-points, 2,548-point k-mesh for the density of states): 51 s on 16 vCPUs (AMD EPYC)."]}}